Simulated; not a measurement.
{"formula": "BaCu2As2", "space_group": "I4/mmm", "property": "surface energy and work function", "of": {"face": "(1 0 1)", "termination": "As, with Cu at 0.42 Å beneath it as cut"}, "method": {"name": "r²SCAN on a slab", "program": "dft", "known_error": "In our r²SCAN tests, work functions were 0.2 eV too low on average and up to 0.7 (37 faces of 16 crystals), and five elements' mean surface energies within 21% of measurement; compounds' are untested."}, "notes": ["The surface stress is rough: in our test on one face of a metal, it went from 0.8 to 1.9 N/m with the mesh and the thickness.", "The cut breaks 15.2 Ba–As (3.41 Å), 7.6 Cu–As (2.45 Å) and 7.6 Cu–Cu (2.96 Å) bonds per nm², for the two new faces together.", "The slab is bare and stoichiometric. A learned potential (PET-OMat) chose its cut and starting positions, from which r²SCAN relaxed it. A reconstruction may have been missed, and no other thickness was tried."], "caution": "The crystal's structure or ground state is in some doubt; see the notes after the results.", "values": {"surface_energy_J_per_m2": 0.68, "work_function_eV": 4.47, "tensile_surface_stress_averaged_over_directions_N_per_m": 1.4, "outer_atoms_move_out_from_slab_middle_A": {"As": -0.03}}, "structure": {"cell": {"a": 4.187, "c": 11.873}, "sites": [["Ba", "2a", 0, 0, 0], ["Cu", "4d", 0, 0.5, 0.25], ["As", "4e", 0, 0, 0.3571]], "relaxed_in": "r²SCAN", "starting_structure": "a calculated one from the Materials Project", "slab": {"atoms": 20, "thickness_A": 15.8, "surface_cell": {"a": 4.19, "b": 6.63, "gamma": 108.4}}}, "ground_state": {"method": "r²SCAN", "program": "dft", "energy_above_hull_meV_per_atom": 8, "magnetic_order": "none"}, "notes_on_the_results": {"notes": ["The remaining notes are on the crystal's structure and ground state.", "Learned potentials relaxed some other structures of this formula and put them higher, and DFT didn't calculate them, so one may still be lower."]}, "run_times": {"this_property": ["The learned potential PET-OMat, first guess at the structure, which DFT may not use (5 atoms): 8 s on 4 vCPUs (Intel Xeon).", "The learned potential PET-OMat, screening and relaxations of candidate slabs, 3 runs (at most 112 atoms): from 50 s (1 face) to 3.6 min (12 faces) on 16 vCPUs, summing to 5.7 min.", "r²SCAN relaxation in a fixed cell, 3 runs (cell with vacuum): from 50 s (30 atoms, 49 k-points, 6 steps) to 1.8 min (30 atoms, 45 k-points, 6 steps) on 16 vCPUs (AMD EPYC), summing to 3.7 min.", "r²SCAN single point, 4 runs: from 31 s (10 atoms, 1,100 k-points) to 1.7 min (30 atoms, 91 k-points, cell with vacuum) on 16 vCPUs (AMD EPYC), summing to 3.9 min.", "r²SCAN single point, 2 runs (5 atoms): 53 s (2,873 k-points) and 70 s (2,093 k-points) on 4 vCPUs (AMD EPYC).", "Together these used 3.7 vCPU-hours.", "These runs were for 3 cuts of its faces together."]}}